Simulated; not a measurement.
{"formula": "LaZrCu2", "space_group": "P4/mmm", "property": "electric field gradients and quadrupole couplings", "method": {"name": "r²SCAN", "program": "dft", "known_error": "In our tests on 74 crystals, none a known magnet or with a U, 83 quadrupole couplings lay typically 10% from the measured ones, but small ones can be far off, and in four salts with nearly degenerate d orbitals Fe's Mössbauer splittings were mostly 1.6 to 3 times too large."}, "notes": ["The gradients are for atoms at rest. Vzz is the tensor's principal value of largest size. A coupling is the size of eQVzz/h, for the isotope's tabulated quadrupole moment Q (Stone, IAEA, INDC(NDS)-0833, 2021).", "The gradients are those of the magnetic state, whose order, uneven filling of the orbitals or slight distortion can give a site a gradient or an asymmetry that the structure's symmetry forbids. Where it makes a site's atoms differ, the largest is given. An NQR line leaves out the hyperfine field of that order, which would split it."], "caution": "Some of these results are doubtful; see the notes after them.", "structure": {"cell": {"a": 3.383, "c": 7.133}, "sites": [["La", "1a", 0, 0, 0], ["Zr", "1b", 0, 0, 0.5], ["Cu", "2h", 0.5, 0.5, 0.3066]], "relaxed_in": "r²SCAN", "starting_structure": "a calculated one from the Alexandria database"}, "values": {"sites": {"La": {"Vzz_1e21_V_per_m2": -19.8, "asymmetry": 0.0, "isotope": "139La", "quadrupole_coupling_size_MHz": 98.7, "highest_NQR_line_MHz": 21.2}, "Zr": {"Vzz_1e21_V_per_m2": 7.65, "asymmetry": 0.0, "isotope": "91Zr", "quadrupole_coupling_size_MHz": 32.5, "highest_NQR_line_MHz": 9.76}, "Cu": {"Vzz_1e21_V_per_m2": -2.02, "asymmetry": 0.0, "Vzz_axis": "along c (towards a neighbouring Cu)", "isotope": "63Cu", "quadrupole_coupling_size_MHz": 10.7, "highest_NQR_line_MHz": 5.37}}}, "ground_state": {"method": "r²SCAN", "program": "dft", "energy_above_hull_meV_per_atom": 73, "magnetic_order": "ferromagnetic"}, "notes_on_the_results": {"notes": ["By Löwdin's projections, Cu's d orbitals hold 9.66 electrons, and dxy + dx²−y² − (dxz + dyz)/2 − dz² is +0.01, with z along the axis of Vzz. These counts move charge from anions to cations, so they compare only between sites with like neighbours, and to about 0.03 electron. A positive imbalance makes Vzz more positive, but uneven p orbitals, which aren't counted, often outweigh it.", "At La and Zr, a coarser mesh of k-points may change the gradient by up to a quarter, or by 0.04 × 10²¹ V/m² where it is small.", "The remaining notes are on the crystal's structure and ground state.", "DFT often gives a metal weak moments that the real one lacks, so this one's may not be real."]}, "run_times": {"this_property": ["r²SCAN single point with electric field gradients, 2 runs (4 atoms, spin-polarised): 86 s (4,624 k-points) and 98 s (11,638 k-points) on 16 vCPUs (AMD EPYC).", "r²SCAN single point (4 atoms, 2,700 k-points, spin-polarised): 99 s on 4 vCPUs (AMD EPYC).", "Together these used 56 vCPU-minutes."]}}